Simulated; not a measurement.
{"formula": "Cu2MoSe4", "space_group": "I-42m", "property": "Pockels effect", "method": {"name": "r²SCAN perturbation theory for χ⁽²⁾, the Raman tensors and the Born charges, and r²SCAN+rVV10 finite displacements for the vibrations at Γ, in a clamped cell at 0 K and at low optical frequency", "program": "The DFT code, with our own scripts for combining those by Veithen, Gonze and Ghosez's formula", "known_error": "In our tests on three crystals whose gaps in r²SCAN are under 1.5 eV, CdSe's r was 0.9 times the measured one, GaAs's 1.4 times, and CuCl's had the wrong sign."}, "notes": ["r is in Voigt's notation, with x, y and z along a, b and c. Symmetry gives the entries that aren't listed, and all change sign in the inverted crystal.", "Each largest value is over all polarisations of the light and directions of the field. The field's sense, which isn't given, is the one that makes r positive, and its parts' signs follow that.", "A field E changes the refractive index n by −n³rE/2.", "Copper's filled 3d levels lie too high in r²SCAN, which often makes the gap far too narrow, so the electrons' response may be several times too large.", "A direction in square brackets is a lattice vector's.", "The remaining notes are on the crystal's structure and ground state.", "r²SCAN+rVV10 puts Cu's and Ag's filled d levels too high, so such a compound's gap is typically 0.6 to 1.1 eV too narrow, and can close."], "structure": {"cell": {"a": 5.502, "c": 10.731}, "sites": [["Cu", "4c", 0, 0.5, 0], ["Mo", "2a", 0, 0, 0], ["Se", "8i", 0.2442, 0.2442, 0.1309]], "relaxed_in": "r²SCAN+rVV10", "starting_structure": "a calculated one, made by putting other elements into a structure from the Materials Project or the Crystallography Open Database and relaxing it with the learned potential PET-OMat"}, "values": {"largest_r_pm_per_V": 4.66, "largest_n3r_pm_per_V": 106, "largest_n3r_over_the_permittivity_along_the_field_pm_per_V": 12.6, "of_the_largest_r": {"light_polarised": "at θ = 49° from z and φ = 45° from x", "field": "at θ = 68° from z and φ = 45° from x", "electrons_part_pm_per_V": 5.16, "ions_part_pm_per_V": -0.5, "clamped_permittivity_along_the_field": 9.1, "vibrations_that_give_most": [{"frequency_cm-1": 160, "part_pm_per_V": -0.37, "kinetic_energy": "66% on Se, 22% on Cu and 12% on Mo"}, {"frequency_cm-1": 95, "part_pm_per_V": -0.12, "kinetic_energy": "70% on Se and 25% on Mo"}, {"frequency_cm-1": 78, "part_pm_per_V": 0.1, "kinetic_energy": "69% on Se and 30% on Cu"}]}, "of_the_largest_n3r": {"light_polarised": "at θ = 57° from z and φ = 45° from x", "field": "at θ = 62° from z and φ = 45° from x", "refractive_index": 2.859, "r_pm_per_V": 4.52, "electrons_part_pm_per_V": 5.04, "ions_part_pm_per_V": -0.52, "vibrations_that_give_most": [{"frequency_cm-1": 160, "part_pm_per_V": -0.32, "kinetic_energy": "66% on Se, 22% on Cu and 12% on Mo"}, {"frequency_cm-1": 95, "part_pm_per_V": -0.19, "kinetic_energy": "70% on Se and 25% on Mo"}]}, "of_the_largest_n3r_over_the_permittivity": {"light_polarised": "at θ = 65° from z and φ = 45° from x", "field": "along [111]", "refractive_index": 2.91, "r_pm_per_V": 3.99, "electrons_part_pm_per_V": 4.55, "ions_part_pm_per_V": -0.56, "clamped_permittivity_along_the_field": 7.83, "vibrations_that_give_most": [{"frequency_cm-1": 95, "part_pm_per_V": -0.38, "kinetic_energy": "70% on Se and 25% on Mo"}, {"frequency_cm-1": 160, "part_pm_per_V": -0.18, "kinetic_energy": "66% on Se, 22% on Cu and 12% on Mo"}]}, "r_pm_per_V": {"r41": -4.37, "r63": -3.04}, "electrons_parts_pm_per_V": {"r41": -4.79, "r63": -3.6}, "ions_parts_pm_per_V": {"r41": 0.42, "r63": 0.56}, "refractive_indices_for_light_polarised": {"across c": 2.994, "along c": 2.596}}, "ground_state": {"method": "r²SCAN+rVV10", "program": "dft", "energy_above_hull_meV_per_atom": 37, "magnetic_order": "none"}, "notes_on_the_results": {"notes": ["The electrons' response keeps r²SCAN's own gap, which is about 1.0 eV on its k-mesh, though a mesh can miss the band edges. The cell is clamped, as above its acoustic resonances, so the part that a piezoelectric strain adds is left out."]}, "run_times": {"this_property": ["r²SCAN DFPT Raman tensors and χ⁽²⁾ with their ground state (7 atoms, 4×4×4 k-mesh, 7×7×7 k-mesh for the density and further k-points of its own for the field's response): 62 s on 16 vCPUs (AMD EPYC).", "r²SCAN+rVV10 finite-difference Γ-point phonons with their ground state (7 atoms, 147 k-points): 94 s on 16 vCPUs (Intel Xeon).", "r²SCAN DFPT permittivity and Born charges with their ground state (7 atoms, 147 k-points, further k-points of its own for the field's response): 13 s on 16 vCPUs (AMD EPYC).", "Together these used 45 vCPU-minutes."]}}